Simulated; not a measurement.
{"formula": "NaNp2F9", "space_group": "Pnma", "property": "electric field gradients and quadrupole couplings", "method": {"name": "r²SCAN+U (U = 1 eV on Np)", "program": "dft", "known_error": "In our tests on 74 crystals, none a known magnet or with a U, 83 quadrupole couplings lay typically 10% from the measured ones, but small ones can be far off, and in four salts with nearly degenerate d orbitals Fe's Mössbauer splittings were mostly 1.6 to 3 times too large."}, "notes": ["The gradients are for atoms at rest. Vzz is the tensor's principal value of largest size. A coupling is the size of eQVzz/h, for the isotope's tabulated quadrupole moment Q (Stone, IAEA, INDC(NDS)-0833, 2021). A site's number counts its element's sites in the structure's order.", "Spin–orbit coupling is left out, which can move the gradients at and beside Np. In our tests it moved some heavy elements' by next to nothing, and Bi's in Bi₂Se₃ by over half.", "The gradients are those of the magnetic state, whose order, uneven filling of the orbitals or slight distortion can give a site a gradient or an asymmetry that the structure's symmetry forbids. Where it makes a site's atoms differ, the largest is given. An NQR line leaves out the hyperfine field of that order, which would split it.", "The remaining notes are on the crystal's structure and ground state.", "The ground state's moments on neptunium are the spins alone, without the orbital moments that spin–orbit coupling brings. The real moments on neptunium, and their order, may be quite different, or they may vanish.", "With spin–orbit coupling a gap in r²SCAN+U is usually too narrow, so it needn't be nearer the real one than the gap without.", "r²SCAN+U can choose the wrong magnetic order, or give one to a crystal that really has none."], "caution": "Some of these results are doubtful; see the notes after them.", "structure": {"cell": {"a": 8.684, "b": 11.171, "c": 6.87}, "sites": [["Na", "4c", 0.113, 0.25, 0.2131], ["Np", "8d", 0.1672, 0.0486, 0.6688], ["F", "4c", 0.1663, 0.25, 0.6593], ["F", "8d", 0.0044, 0.6048, 0.5783], ["F", "8d", 0.074, 0.5777, 0.2041], ["F", "8d", 0.1994, 0.1026, 0.9855], ["F", "8d", 0.2163, 0.6103, 0.8631]], "relaxed_in": "r²SCAN+U (U = 1 eV on Np)", "starting_structure": "a measured one from the Crystallography Open Database"}, "values": {"sites": {"Na": {"Vzz_1e21_V_per_m2": 0.81, "asymmetry": 0.39, "Vzz_axis": "at 41° to its shortest bond (to F)", "isotope": "23Na", "quadrupole_coupling_size_MHz": 2.03, "highest_NQR_line_MHz": 1.04}, "Np": {"Vzz_1e21_V_per_m2": null}, "F1": {"Vzz_1e21_V_per_m2": 6.97, "asymmetry": 0.12}, "F2": {"Vzz_1e21_V_per_m2": -5.42, "asymmetry": 0.75}, "F3": {"Vzz_1e21_V_per_m2": 7.19, "asymmetry": 0.3}, "F4": {"Vzz_1e21_V_per_m2": -5.53, "asymmetry": 0.69}, "F5": {"Vzz_1e21_V_per_m2": 4.09, "asymmetry": 0.92}}}, "ground_state": {"method": "r²SCAN+U", "program": "dft", "energy_above_hull_meV_per_atom": 0, "magnetic_order": "ferromagnetic", "kind_of_order_is_decided_in_this_method": false}, "notes_on_the_results": {"notes": ["In 10²¹ V/m², Vzz comes out as +12.4 (asymmetry 0.29) at Np. That isn't given as a value, since the f shell may be partly filled, and this calculation can't be relied on for which of its orbitals are filled.", "Where the asymmetry is near 1, Vzz's sign and axis say little.", "The remaining notes are on the crystal's structure and ground state.", "The crystal's relaxation moved far from the starting structure.", "The magnetic order is undecided, since the lowest states are too close to rank with confidence.", "The gap depends on the order: in r²SCAN+U and on the same k-points, another state, with opposed spins and no net moment, has a gap that is 0.14 eV wider.", "The electrons with a U may settle in several states, and this is the lowest that a search found in this cell.", "The ground state's band edges weren't searched for again with spin–orbit coupling, so its gap with that may be too wide."]}, "run_times": {"this_property": ["r²SCAN+U single point with electric field gradients (48 atoms, 72 k-points, spin-polarised): 2.1 min on 16 vCPUs (AMD EPYC)."]}}